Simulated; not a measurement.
{"formula": "Ba2EuReO6", "space_group": "I4/m", "property": "optical response and colour of a metal", "method": {"name": "r²SCAN", "program": "dft", "known_error": "In our tests on 21 metals, its reflectance near 633 nm missed the measured one by 4 percentage points in the median, but by 19 to 28 in copper, TiN and AuAl₂, and in an earlier test by 38 in VN."}, "notes": ["The spectrum is that of independent particles, without local fields or spin–orbit coupling. The free electrons' damping isn't calculated, but taken as 0.1 eV. The transitions between bands are smeared by 0.1 eV, and their lifetimes, which would smooth peaks and dips, are left out.", "A reflectance is a flat surface's at normal incidence, and the colour is that of its mirror reflection in daylight. They and ε are means over polarisations. The film is free-standing and has that mean ε, and the sunlight is AM1.5G. The sphere is far smaller than the wavelength, and a value for a range is a mean over photon energy.", "These are the figures of the magnetic order that is given, and can change much with that order. The plasma energy and colour can be far off if the moments are false. r²SCAN misplaces the f levels of Eu, so the transitions from or to them are unreliable.", "The lowest plasmon is taken as the first energy at which ε₁ rises through zero with an ε₂ under 2, or under 5 if that zero is sharp. The strongest peak of energy loss can lie far higher.", "The remaining notes are on the crystal's structure and ground state.", "r²SCAN can make the volume of a compound of divalent Eu 5% too small. It also binds trivalent Eu too weakly, by about 0.6 eV for each Eu atom beyond its usual error, in our test against measurement.", "The magnetic orders were compared without spin–orbit coupling, which is strong on Re, and can change which is lowest.", "r²SCAN can give a metal moments that are too large, or that the real one lacks, and can choose the wrong order."], "caution": "The crystal's structure or ground state is in some doubt; see the notes after the results.", "structure": {"cell": {"a": 5.99, "c": 8.535}, "sites": [["Ba", "4d", 0, 0.5, 0.25], ["Eu", "2a", 0, 0, 0], ["Re", "2b", 0, 0, 0.5], ["O", "4e", 0, 0, 0.2726], ["O", "8h", 0.2407, 0.3058, 0]], "relaxed_in": "r²SCAN", "starting_structure": "a calculated one from the Open Quantum Materials Database"}, "values": {"unscreened_plasma_energy_of_free_electrons_eV": 1.45, "least_unscreened_plasma_energy_over_polarisations_eV": 1.37, "polarisation_of_plasmon_and_onset": "along c", "lowest_plasmon_eV": 1.34, "interband_onset_eV": null, "width_of_clear_window_above_plasmon_eV": 2.21, "reflectance_percent": {"450 nm": 14, "550 nm": 11, "633 nm": 8, "650 nm": 8}, "permittivity_at_633_nm": {"ε1": 3.3, "ε2": 0.03}, "interband_ε2": {"0.5 eV": 22, "0.75 eV": 14, "1 eV": 1.4, "1.25 eV": 0.01, "1.5 eV": 0.0, "2 eV": 0.0, "3 eV": 0.08, "5 eV": 3.1}, "colour_CIELAB": {"L*": 39, "a*": -2, "b*": -9, "C*": 10}, "sunlight_absorbed_by_an_opaque_piece_percent": 72, "daylight_through_a_10_nm_film_percent": 97, "width_of_hyperbolic_range_eV": 0.04, "absorption_of_a_small_sphere_in_water_um2_per_um3": {"400 to 700 nm": 0.16, "700 to 1350 nm": 16}, "mean_interband_ε2_from_800_to_2500_nm": 5.7}, "ground_state": {"method": "r²SCAN", "program": "dft", "energy_above_hull_meV_per_atom": 0, "magnetic_order": "ferromagnetic"}, "notes_on_the_results": {"notes": ["The free electrons' plasma energy is 1.45 eV (1.4 across c and 1.6 along c). The plasmon is given for light polarised along c, where the crystal conducts best. That polarisation's ε₁ first rises through zero at 0.33 eV, but with an ε₂ of 35 that is too damped to count as a plasmon. The lowest zero that is sharp, or has little loss, is the plasmon at 1.34 eV. By axis, the lowest plasmons are: 1.28 eV across c and 1.34 eV (a zero at 0.33 eV is too damped) along c.", "Up to 8 eV, the mean ε₂ of the transitions between bands has a local peak of 6.7 at 4.6 eV. For light polarised along c, the ε₂ of the transitions between bands is already over 1 at 0.3 eV, the lowest energy that is looked at, so no onset is given. But it falls under 1 higher up. Counting only energies below 5 eV, it stays there longest from 0.99 eV, and that stretch ends at 3.56 eV. It stays under 1 from the plasmon up to 3.56 eV, which is a clear window of 2.21 eV.", "Between 0.5 and 5 eV, a small sphere of it in water absorbs with its most prominent peak at 1.09 eV, where its cross-section for each volume is 216 μm² per μm³ and ε is −3.6 + 0.52i for the polarisation that absorbs most. The sphere's plasmon needs ε₁ near −3.5 and a small ε₂.", "From 0.33 eV to 0.41 eV, ε₁ is negative for one polarisation and positive for another, and that is the widest of several such stretches. But to count as hyperbolic it has to be larger in size than ε₂ in both, and no such range is 0.05 eV wide. Within that stretch it comes nearest at 0.36 eV, where ε is −6.4 + 22i across c and 3.2 + 37i along c.", "The remaining notes are on the crystal's structure and ground state.", "The crystal's relaxation began in space group P-1 with 10 atoms in the primitive cell, and ended within 0.03 Å of the higher symmetry of space group I4/m.", "Its Eu has a moment of about 6 μB, which marks it as trivalent, or nearly so. The real trivalent ion has no moment in its ground state, since its orbital moment, which is left out here, cancels its spin. r²SCAN also puts its one empty majority-spin 4f level at or just above the Fermi level, which closes any real gap or makes it far too narrow.", "r²SCAN puts europium's filled 4f states too high, which often closes a gap, and then makes its magnetic order unreliable. In that functional the crystal's electrons nearly fill whole bands, so the real one may well be a semiconductor."]}, "run_times": {"this_property": ["r²SCAN single point with independent-particle optics (10 atoms, 576 k-points, 124 bands, k·p interpolation between the k-points, spin-polarised): 3.4 min on 16 vCPUs (Intel Xeon)."]}}